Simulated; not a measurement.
{"formula": "InSbS", "space_group": "Cm", "property": "refractive index and optical absorption", "method": {"name": "r²SCAN+rVV10 by independent particles, moved to HSE06's gap, without excitons, local fields, phonons or spin–orbit coupling", "program": "dft", "known_error": "In our tests on 54 crystals with direct gaps over 1.2 eV, it missed the refractive index measured below the gap by 3% on average, while Abbe numbers were about a quarter too high, and absorption near the edge was often only half the measured."}, "notes": ["Local fields would lower the index and the absorption most for light polarised perpendicular to its layers. In our tests on four layered semiconductors, that index less the one within the layers was 0.2 to 0.6 too high, so a large birefringence may be half the real one, and a small one many times too small or of the wrong sign. If p, d or f levels of Sb form a band edge, spin–orbit coupling mixes them, which can brighten a weak or forbidden transition, though not one that parity forbids, and can shrink the spread between polarisations.", "The onsets share the error of HSE06's gap. In our tests on 150 semiconductors to which it gave 1 to 4 eV, HSE06 missed the measured gap by 0.3 eV on average, and was up to about 1 eV too narrow in ionic ones.", "Coordinates of k are in the reciprocal axes of the conventional cell.", "The remaining notes are on the crystal's structure and ground state.", "Without spin–orbit coupling, a narrow gap in r²SCAN+rVV10 of a compound of Sb, Te, Hg or Tl can be too wide as well as too narrow."], "caution": "Some of these results are doubtful; see the notes after them.", "values": {"refractive_index_at_long_wavelengths": 3.22, "electronic_permittivity": 10.4, "refractive_index_at_589_nm": 3.97, "refractive_index_at_589_nm_by_polarisation": {"perpendicular to the ab plane": 3.68, "along b": 3.93, "along a": 4.31}, "birefringence_at_long_wavelengths": 0.282, "birefringence_at_589_nm": 0.629, "abbe_number": null, "onset_of_direct_absorption_at_1_per_μm_eV": 1.65, "onset_above_band_gap_eV": 0.36, "onset_of_direct_absorption_at_10_per_μm_eV": 2.15, "direct_absorption_at_589_nm_per_μm": 8.3, "efficiency_of_an_ideal_solar_cell_0.5_μm_thick_by_direct_absorption_percent": 23.7}, "structure": {"cell": {"a": 12.817, "b": 4.022, "c": 7.246, "beta": 116.95}, "sites": [["In", "2a", 0, 0, 0], ["In", "2a", 0.2284, 0, 0.6379], ["Sb", "2a", 0.2304, 0, 0.0294], ["Sb", "2a", 0.8893, 0, 0.2636], ["S", "2a", 0.4455, 0, 0.7499], ["S", "2a", 0.6428, 0, 0.4222]], "relaxed_in": "r²SCAN+rVV10", "starting_structure": "a calculated one from the Alexandria database"}, "ground_state": {"method": "r²SCAN+rVV10", "program": "dft", "energy_above_hull_meV_per_atom": 70, "magnetic_order": "none"}, "notes_on_the_results": {"notes": ["Every transition is moved up by 0.32 eV, which makes the least direct gap 1.42 eV, as in HSE06. The band gap in HSE06 is 1.29 eV, and without phonons nothing is absorbed between the two.", "The transition across r²SCAN+rVV10's least direct gap, at a point near k = (0.66, 0, −0.08), is weak: its Kane energy 2|p|²/m is 0.41 eV, as a mean over polarisations. The first transition at that point whose mean Kane energy is 1 eV or more lies 0.39 eV higher.", "Some polarisation reaches 1 per μm at 1.53 eV, and at 1.97 eV all of them do, a spread of 0.44 eV. The first polarisation lies along a and the last along b, 90° apart.", "Up to 8 eV, the mean ε₂, smoothed, has a peak of 15 at 4.0 eV.", "Light of 589 nm lies above the direct gap, so the index there is the real part of a complex one, which we haven't tested and which can change fast with the wavelength. The mean index rises by 0.3133 from 656 to 486 nm, for an Abbe number of 9.5, which doesn't count, since the crystal absorbs at or near those wavelengths.", "Sunlight (AM1.5G) offers 36.1 mA/cm² above the band gap of 1.29 eV, of which a film 500 nm thick on a mirror, with no reflection at its front, absorbs 26.2 by direct transitions. With only the radiative loss of a perfect absorber with that gap, a film's efficiency would be 23.7%.", "Spin–orbit coupling, which is left out, narrows the least direct gap by 0.07 eV, and may move the onsets by as much.", "The remaining notes are on the crystal's structure and ground state.", "The crystal lies 70 meV per atom above another structure of this formula, one from our own calculations in space group Pnma."]}, "run_times": {"this_property": ["HSE06 single point with band energies (6 atoms, 108 k-points, bands at 8 k-points): 22 s on 16 vCPUs (AMD EPYC).", "r²SCAN+rVV10 single point with independent-particle optics, 2 runs (6 atoms, 108 k-points): 27 s (1 k-point for the optics, 10 empty bands) and 4.5 min (31 empty bands) on 4 vCPUs (AMD EPYC).", "Together these used 26 vCPU-minutes."]}}